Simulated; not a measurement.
{"property": "XPS core-level shifts at a defect", "host": "silicon", "formula": "Si", "space_group": "Fd-3m", "defect": "Se on a site of Si next to Zn on a site of Si", "symbol": "Se_Si–Zn_Si(0)", "charge": 0, "series": ["Core-level shifts of Se in silicon", "Core-level shifts of Zn in silicon", "Core-level shifts of the host's atoms around a guest on a site of Si next to Zn on a site of Si in silicon"], "method": "Every value is calculated by DFT, and not measured, in the plane-wave PAW program VASP 6.6.1. The cell has 216 sites, on a lattice from r²SCAN in our DFT code, with one mean-value k-point, a cutoff of 320 eV, a finer grid for the density than usual and the PAW files Se_GW, Si_GW and Zn. The start is the lowest state of this charge in an earlier search of many sites, shapes and spins, in r²SCAN and HSE06. Its relaxation is in the meta-GGA r²SCAN, as a closed shell. That state's bonds, charges and core levels are used to choose at most three atoms, within 5.5 Å of the defect. On that structure, r²SCAN, the screened hybrid HSE06 and the GGA PBEsol give each one's binding energy as the difference of two total energies (ΔSCF), without and with a whole core hole. Its electron leaves the cell, the valence electrons relax, and the atoms and the other core electrons are held. The hole has no spin, and there is no spin–orbit coupling. Such an energy holds a constant of the PAW file, so only its shift is given, from a reference in the same supercell. Our own code aligns each cell with the perfect one by its far atoms' core levels, and takes out the potential of a charged defect's images, as Kumagai and Oba's point charges (Phys. Rev. B 89, 195205) in the crystal's calculated static permittivity. The warm-ups start from neutral atoms' density, which in a charged cell draws a harmless warning from VASP's mixer (BRMIX).", "definitions": "A positive shift is to a higher binding energy. It's that between two peaks of one sample, with one Fermi level, in the limit of few defects. A defect that moves the Fermi level also moves all the peaks together, which isn't counted. A charged defect's own potential is counted, with no screening by free carriers or by a nearby defect of the other sign. The initial-state part is from the Kohn–Sham core level in the ground state, and the screening part is the rest, which is negative where the electrons screen the hole better than at the reference. The final state is the one that an SCF with a closed shell reached, and there are no satellites, widths or intensities. Few atoms lie beside a dilute defect, so a shift doesn't show that its peak could be seen. A small v is a vacancy.", "lab_check": "This method missed its lab check, whose mark was a mean miss of 25%. On 36 shifts of a host's atom with one or two known bonds changed, r²SCAN's mean miss was 0.63 eV, or 56% of the measured shifts' mean size (59% in HSE06 and 52% in PBEsol). Of the 34 that were measured at 0.3 eV or more, it gave 33 the right sign and 1 almost no shift, but it gave the smaller shift of Si–H in silicon the wrong sign. All are lines of O, C, Si, Ge or As, so no metal's line was checked, and none was measured at a lone defect in a bulk crystal. They are of the same bond at a surface, at an interface or in a film, where its strain, screening and charge differ. Our shift was too large in 13 of the 14 where our defect was charged (mostly O–H), and too small in 15 of the 22 where it was neutral. On 6 shifts between two forms of a guest, mostly in heavily doped or implanted samples, r²SCAN's mean miss was 2.55 eV (89%), with every sign right. Most of that miss is from two shifts in SiO₂ between forms of opposite charge, which it made about 2.5 times too large.", "known_error": "In our tests in r²SCAN, a cell about twice as large moved 35 shifts at 16 charged defects by a mean 0.02 eV (1.5% of their mean size) and at most 0.08, and 12 shifts at 6 neutral ones by a mean 0.04 eV (6%) and at most 0.15, at a deep defect in silicon. A cutoff of 600 eV with harder PAW files for the light elements moved 20 shifts by a mean 0.01 eV (0.7%). Like atoms' core levels in the perfect cells differ by up to 0.04 eV, and mostly by under 0.01, so a shift of under 0.1 eV means little. Searching 61 defects again, with three times the random moves, found a lower state at 7 of their 183 stable charges (4%).", "notes": ["With one k-point, atoms that should be alike beside a deep defect in silicon can differ in their places and shifts, and the most shifted of them is the one given. ", "In our tests on a few gas molecules, the frozen core of this PAW file for Si made Si 2p shifts about 10% larger than all-electron ΔSCF's in PySCF with bonds to F or Cl, and about 20% with bonds to O."], "lines": [{"line": "Se 3d", "atom": "Se1", "which": "the defect's own Se", "neighbours_in_r²SCAN": "3 Si at 2.45 Å and 1 Zn at 2.63 Å", "against": "the line of Se_Si(0) in the same crystal", "note": "With the hole in the reference the far atoms feel only part of the charge that they do of a hole in the perfect crystal (65% in r²SCAN, 73% in HSE06 and 61% in PBEsol). So some charge may have fallen towards that hole, or another final state may lie close by, and this shift is less sure.", "shift_eV": {"r²SCAN": 0.43, "HSE06": 0.48, "PBEsol": 0.36}, "agreement_between_methods": "The three methods agree on the sign. They span 0.12 eV, or 28% of their mean size.", "parts_in_r²SCAN_eV": {"initial_state": 0.2, "screening": 0.23}, "alignment_and_images_included_in_r²SCAN_eV": -0.04, "reference_sites_in_r²SCAN": [{"neighbours": "4 Si at 2.51 to 2.56 Å"}]}, {"line": "Zn 2p", "atom": "Zn2", "which": "the defect's own Zn", "neighbours_in_r²SCAN": "3 Si at 2.33 Å and 1 Se at 2.63 Å", "against": "the line of Zn_Si(-2) in the same crystal", "shift_eV": {"r²SCAN": 1.02, "HSE06": 1.05, "PBEsol": 0.92}, "agreement_between_methods": "The three methods agree on the sign. They span 0.13 eV, or 13% of their mean size.", "parts_in_r²SCAN_eV": {"initial_state": 0.68, "screening": 0.34}, "alignment_and_images_included_in_r²SCAN_eV": 0.43, "reference_sites_in_r²SCAN": [{"neighbours": "4 Si at 2.34 Å"}]}, {"line": "Si 2p", "atom": "Si6", "which": "the Si whose bonds the defect changes most, or one of several such, which is on or near a site of its own, 2.4 Å from the nearest part of the defect", "neighbours_in_r²SCAN": "3 Si at 2.35 to 2.36 Å and 1 Se at 2.45 Å", "against": "the line of Si in the perfect crystal", "note": "With the hole the lowest empty level lies only 0.16 eV in PBEsol above the highest filled one, at this k-point. So some charge may have fallen towards that hole, or another final state may lie close by, and this shift is less sure.", "shift_eV": {"r²SCAN": 0.86, "HSE06": 0.94, "PBEsol": 0.76}, "agreement_between_methods": "The three methods agree on the sign. They span 0.18 eV, or 21% of their mean size.", "parts_in_r²SCAN_eV": {"initial_state": 0.93, "screening": -0.07}, "alignment_and_images_included_in_r²SCAN_eV": -0.02, "reference_sites_in_r²SCAN": [{"neighbours": "4 Si at 2.36 Å"}]}], "structure_in_r²SCAN": {"shape": "One Se lies on a 4-fold site of Si, with 3 Si at 2.45 Å and 1 Zn at 2.63 Å. One Zn lies on a 4-fold site of Si, with 3 Si at 2.33 Å and 1 Se at 2.63 Å. Those two atoms are 2.63 Å apart.", "largest_force_eV_per_Å": 0.01, "triplet_above_the_closed_shell_at_this_structure_and_k_point_eV": 0.84, "nearest_and_most_shifted_atoms": {"columns": "atom, x, y and z (Å from the defect's middle), and initial-state shift (eV; Se 3d, Si 2p and Zn 2p) from its own site in the perfect crystal, or for one of the defect's own atoms from its reference", "rows": ["Se1 -0.758 0.759 0.758 +0.20", "Zn2 0.758 -0.759 -0.757 +0.68", "Si3 2.013 -2.006 0.754 -0.73", "Si4 -0.753 -2.006 -2.013 -0.73", "Si5 2.009 0.756 -2.009 -0.70", "Si6 0.686 2.158 2.152 +0.93", "Si7 -2.153 2.158 -0.686 +0.93", "Si8 -2.156 -0.684 2.156 +0.91", "Si9 3.358 -0.610 -3.359 -0.18", "Si10 3.361 -3.358 -0.611 -0.19", "Si11 0.610 -3.358 -3.361 -0.19", "Si12 -3.469 3.472 0.744 +0.18", "Si13 -0.744 3.472 3.469 +0.18", "Si14 -3.471 0.745 3.470 +0.17", "Si15 -3.440 -2.014 0.682 +0.15", "Si16 -0.683 -2.014 3.439 +0.15"]}, "references": {"Se_Si(0)": "One Se lies on a 4-fold site of Si, with 4 Si at 2.51 to 2.56 Å.", "Zn_Si(-2)": "One Zn lies on a 4-fold site of Si, with 4 Si at 2.34 Å."}, "primitive_cell_Å": ["0.0000 2.7221 -2.7221", "-2.7221 -2.7221 0.0000", "0.0000 2.7221 2.7221"], "supercell_matrix": [[-3, -6, -3], [-3, 0, 3], [-3, 0, -3]], "nearest_image_Å": 16.3}, "run_times": ["r²SCAN relaxation in VASP, with core levels and a triplet's single point, 3 runs (216 atoms): 811 to 1,458 s each on 16 vCPUs (AMD EPYC).", "r²SCAN relaxation of the perfect cell in VASP, with core levels (216 atoms): 389 s on 16 vCPUs (AMD EPYC).", "r²SCAN single point in VASP, and its Bader charges in critic2 (216 atoms): 1,097 s on 16 vCPUs (AMD EPYC).", "r²SCAN single points without a core hole and with each, in VASP, from a semilocal warm-up, 4 runs (216 atoms): 480 to 2,034 s each on 16 vCPUs (AMD EPYC, Intel Xeon).", "HSE06 single point without a core hole, in VASP, from a semilocal warm-up, 4 runs (216 atoms): 1,147 to 1,572 s each on 16 vCPUs (AMD EPYC).", "HSE06 single point with a core hole, in VASP, from a semilocal warm-up, 6 runs (216 atoms): 831 to 1,877 s each on 16 vCPUs (AMD EPYC, Intel Xeon).", "PBEsol single points without a core hole and with each, in VASP, from a semilocal warm-up, 4 runs (216 atoms): 338 to 1,042 s each on 16 vCPUs (AMD EPYC, Intel Xeon).", "PBEsol single point without a core hole, in VASP, from a semilocal warm-up (216 atoms): 176 s on 16 vCPUs (AMD EPYC)."]}